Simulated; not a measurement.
{"formula": "C4N5S3Cl3", "space_group": "P2_1/m", "property": "spin–orbit splittings at the band edges", "method": {"name": "r²SCAN with spin–orbit coupling", "program": "dft", "known_error": "In our tests on 11 semiconductors with no atom heavier than tellurium, r²SCAN's split-off energies were typically 5% under the measured ones (in Carrier and Wei, arXiv:cond-mat/0403409), while its gaps are usually too narrow, and its spin splittings have had only one test against measurement (Sakano et al., arXiv:1205.3005)."}, "notes": ["The bands, and so the gap, were made self-consistent with spin–orbit coupling, with no atom moved.", "The crystal has an inversion, which with time reversal keeps every level twofold, so no band's spins are split.", "Coordinates of k are in the reciprocal axes of the conventional cell."], "caution": "The crystal's structure or ground state is in some doubt; see the notes after the results.", "structure": {"cell": {"a": 8.609, "b": 6.673, "c": 9.322, "beta": 111.35}, "sites": [["C", "2e", 0.0505, 0.25, 0.3736], ["C", "2e", 0.1313, 0.25, 0.6778], ["C", "2e", 0.254, 0.25, 0.6061], ["C", "2e", 0.927, 0.25, 0.4465], ["N", "2e", 0.1972, 0.25, 0.8312], ["N", "2e", 0.211, 0.25, 0.4518], ["N", "2e", 0.4109, 0.25, 0.7066], ["N", "2e", 0.9656, 0.25, 0.5954], ["N", "2e", 0.9854, 0.25, 0.2156], ["S", "2e", 0.0771, 0.25, 0.1031], ["S", "2e", 0.3975, 0.25, 0.8753], ["S", "2e", 0.7201, 0.25, 0.3167], ["Cl", "2e", 0.5961, 0.25, 0.4611], ["Cl", "4f", 0.2517, 0.0134, 0.1619]], "relaxed_in": "r²SCAN+rVV10", "starting_structure": "a measured one from the Crystallography Open Database"}, "values": {"r²SCAN_gap_without_the_coupling_eV": 1.65, "r²SCAN_gap_with_the_coupling_eV": 1.65, "valence_top_at": "Γ", "conduction_bottom_at": "near k = (0.31, 0, 0.23)", "valence_spin_splitting_meV": 0, "valence_spin_splitting_coefficient_α_eV_Å": 0, "conduction_spin_splitting_meV": 0, "conduction_spin_splitting_coefficient_α_eV_Å": 0}, "ground_state": {"method": "r²SCAN+rVV10", "program": "dft", "energy_above_hull_meV_per_atom": 252, "magnetic_order": "none"}, "notes_on_the_results": {"notes": ["Without the coupling, neither edge is a threefold level that lies clear of the other bands, so no split-off energy is given.", "The remaining notes are on the crystal's structure and ground state.", "In our tests on crystals of molecules, so narrow a gap in r²SCAN+rVV10 was typically 25 to 40% narrower than HSE06's, which may itself be too narrow."]}, "run_times": {"this_property": ["r²SCAN single point (30 atoms, 24 k-points): 19 s on 4 vCPUs (Intel Xeon).", "r²SCAN single point (30 atoms, 72 k-points): 18 s on 16 vCPUs (Intel Xeon).", "r²SCAN single point with band energies, 3 runs (30 atoms, 24 k-points): from 12 s (bands at 62 k-points) to 19 s (bands at 10 k-points) on 16 vCPUs (Intel Xeon), summing to 45 s.", "r²SCAN+SOC single point with band energies (30 atoms, 24 k-points, with a search for the band edges over many further k-points): 29 s on 16 vCPUs (Intel Xeon).", "Together these used 26 vCPU-minutes."]}}